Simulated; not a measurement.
{"formula": "CsNaRe2O8", "space_group": "P-3m1", "property": "effective masses", "method": {"name": "r²SCAN without spin–orbit coupling or phonons, as the bare bands' conductivity masses, averaged over each edge's carriers at 300 K", "program": "The DFT code and BoltzTraP2 26.3.1"}, "notes": ["A carrier's mass is the harmonic mean over directions.", "The distance to the next band is the least at one k-point, among the states within 0.1 eV of the edge.", "Spin–orbit coupling on its heavy atoms can change the masses markedly.", "Coordinates of k are in the reciprocal axes of the conventional cell.", "The remaining notes are on the crystal's structure and ground state.", "The gap in r²SCAN is typically 20 to 30% too narrow, by our tests."], "caution": "Some of these results are doubtful; see the notes after them.", "structure": {"cell": {"a": 6.044, "c": 8.046}, "sites": [["Cs", "1a", 0, 0, 0], ["Na", "1b", 0, 0, 0.5], ["Re", "2d", "1/3", "2/3", 0.2511], ["O", "2d", "1/3", "2/3", 0.0362], ["O", "6i", 0.1769, 0.8231, 0.3198]], "relaxed_in": "r²SCAN", "starting_structure": "a calculated one from the Alexandria database"}, "values": {"electron_mass_mₑ": 10, "electron_masses_by_direction_mₑ": {"in the ab plane": 8.1, "along c": 20}, "electron_density_of_states_mass_mₑ": 19, "effective_density_of_conduction_states_at_300_K_per_cm3": 2e+21, "conduction_bottom_at": "near k = (0.03, 0.38, 0.3)", "distance_to_the_next_conduction_band_eV": 0.0, "hole_mass_mₑ": 7.5, "hole_masses_by_direction_mₑ": {"in the ab plane": 5.4, "along c": 37}, "hole_density_of_states_mass_mₑ": 8.3, "effective_density_of_valence_states_at_300_K_per_cm3": 6e+20, "valence_top_at": "Γ", "distance_to_the_next_valence_band_eV": 0.05}, "ground_state": {"method": "r²SCAN", "program": "dft", "energy_above_hull_meV_per_atom": 14, "magnetic_order": "none"}, "notes_on_the_results": {"on_the_method": {"known_error": "We have no test on bands as narrow as its electrons' and holes', whose masses depend strongly on the functional, and whose real carriers often hop as small polarons."}}, "run_times": {"this_property": ["r²SCAN single point with band energies, 3 runs (12 atoms, 36 k-points): from 6 s (bands at 5 k-points) to 8 s (bands at 31 k-points) on 4 vCPUs (AMD EPYC), summing to 20 s.", "r²SCAN single point with band energies, 3 runs (12 atoms, 36 k-points): from 7 s (bands at 320 k-points) to 16 s (bands at 188 k-points) on 16 vCPUs, summing to 30 s.", "BoltzTraP2, band interpolation and Boltzmann transport (12 atoms, 10 bands, 188 irreducible k-points): 7 s on 4 vCPUs (AMD EPYC).", "Together these used 9.8 vCPU-minutes."]}}